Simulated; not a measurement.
{"molecule": "Co(CO)2(NO)(NMe3)", "what": "How dicarbonyl(nitrosyl)(trimethylamine)cobalt ionises, takes up an electron and breaks into ions, in the gas", "formula": "C5H9CoN2O3", "ligands": {"CO": "carbonyl", "NO": "nitrosyl", "NMe3": "trimethylamine"}, "about": "Each species is calculated as one molecule in vacuum, in its lowest form found. Molecules are chosen to fill series, and some have never been made.", "series": ["The ions of Co(CO)2(NO)L (L neutral), in the gas", "Ions by the loss of CO from Co(CO)2(NO)L (L neutral), in the gas", "Ions by the loss of NO from Co(CO)2(NO)L (L neutral), in the gas", "Ions by the loss of L from Co(CO)2(NO)L (L neutral), in the gas"], "method": {"program": "PySCF 2.15.1, with density fitting. Our own code converges most of its orbitals, by direct minimisation, moves the atoms, and does some of its sums in a faster order.", "structures": "Relaxed in ωB97X-D3(BJ) and def2-TZVP (def2-SVP on C and H past 12 atoms), with core potentials beyond Kr, and with diffuse s and p functions for an anion. Differences of its forces gave the harmonic vibrations. Hirshfeld's charges and spins rest on spherical, spin-restricted Hartree–Fock atoms in their ground configurations, with fractional fillings.", "search": "A neutral's shapes, conformers and spins were searched with the learned potential OrbMol-v2, and then with DFT. Each ion was relaxed in its likely spins, first in def2-SVP, from the neutral's structure, from forms that the potential proposed and, with up to 8 atoms, from stretched and bent ones. It's the lowest form that any start reached, even if its bonds changed. Other isomers weren't searched for, and may lie lower.", "energies": "Differences of single points on those structures, with all electrons and scalar relativity (X2C), in x2c-TZVPPall with diffuse s, p and d functions (on H, x2c-TZVPall with a diffuse s). Each electronic state is the lowest found in ωB97X-D3(BJ), and the other methods start from it. Open shells are unrestricted, and so is a singlet where that was found to lower it. The main method is ωB97M-V, whose VV10 term is added after convergence, and B2GP-PLYP is a double hybrid. Each species has the spin that is lowest in ωB97M-V, unless all three other functionals put another lower. PBE0, and r²SCAN more so, tend to spread a hole or an extra electron too widely, which makes such ions too stable. An anion counts only if it holds its electron, in ωB97M-V and at its own structure, since the energy of one that doesn't depends on the basis.", "shared_terms": "Every method's value includes the same spin–orbit shift, from two-component X2C with Boettger's screening, in a split-valence basis, with 30% exact and 70% non-collinear Slater exchange, whose spin part is scaled where a transition metal's spin would otherwise change. In tests that scaling itself lowered a state by up to 0.14 eV (2% of an ionisation energy), and which states had it isn't recorded. The shift can also miss much of a degenerate level's lowering, which matters most in small radicals of heavy metals. Adiabatic values and thresholds are for 0 K, with the same unscaled zero-point energies. Vertical ones have none. An affinity is positive where the anion lies below the neutral.", "neutrals_whose_search_was_refined_in_PBE0-D3(BJ)_in_dft": ["Co(CO)2(NO)(NMe3)", "Co(CO)(NO)(NMe3)", "CO", "NO", "Co(CO)2(NO)", "NMe3"]}, "checks_against_measurements": ["On 24 measured vertical ionisation energies of transition metals' compounds (d⁰ and d¹⁰ halides and oxides, metallocenes and two carbonyls), ωB97M-V is off by a mean of 0.22 eV (2.3%), which passes the limit of 5% that was set beforehand, as do its trends. It had no case like this one, so this counts as unchecked.", "On 23 measured adiabatic ionisation energies of transition metals' compounds (small oxides, carbonyls, Cp compounds and three monofluorides), ωB97M-V is off by a mean of 0.22 eV (2.9%), which passes the limit of 5% that was set beforehand, as do its trends. It had no case like this one, so this counts as unchecked.", "On 36 measured adiabatic electron affinities of transition metals' compounds (mostly oxides and carbonyls, with only two halides), ωB97M-V is off by a mean of 0.20 eV (9.8%), which passes the limit of 12% that was set beforehand, as do its trends. It had no case like this one, so this counts as unchecked.", "On 14 measured vertical detachment energies (two thirds of them of metal halides' closed-shell anions), ωB97M-V is off by a mean of 0.13 eV (2.7%), but that is too few to judge. It gave no value for 1 more. Its mean signed error is -2.0%, and its largest is 0.22 eV. Its differences between related molecules are 17% off, and 5 of the 5 that are clearly not zero have the right sign. The other methods' mean errors are PBE0-D3(BJ) 11.1% on 14, r²SCAN-D4 15.0% on 14, B2GP-PLYP-D3(BJ) 5.4% on 14, CCSD(T) 1.2% on 14.", "On 16 measured thresholds of dissociative ionisation (of halomethanes, three hydrides and three carbonyls), ωB97M-V is off by a mean of 0.25 eV (2.1%), which passes the limit of 3% that was set beforehand, as do its trends. It had no case like this one, so this counts as unchecked.", "Vertical affinities and the other thresholds have no check of their own."], "check_of_the_search": "120 of these molecules, of up to 25 atoms, were drawn at random and calculated again from other starts, with twice the search. Of 63 main-group ones, 59 kept their ionisation energies and adiabatic affinity within 0.05 eV (about 0.5% of an ionisation energy), and in 1 a value changed by over 0.2 eV or only one search found the ion. Of 57 with a transition metal, 54 kept their ionisation energies and adiabatic affinity within 0.05 eV (about 0.5% of an ionisation energy), and in none a value changed by over 0.2 eV or only one search found the ion.", "check_in_a_second_code": "Psi4 1.11 repeated ωB97M-V's single points for 56 small molecules drawn at random, from its own first guess and with no search for the electronic state. Of 99 adiabatic ionisation energies and affinities, 88 agree within 0.02 eV (about 0.2% of an ionisation energy, or 1% of an affinity), and 9 differ by over 0.1 eV. In 8 of those Psi4's total energies are the higher, as they would be if it stopped in a higher state. The median difference is 0.3 meV. ", "doubts": ["Some of these results are doubtful; see the notes after them."], "ionisation": {"vertical_ionisation_energy": {"eV": {"ωB97M-V": 7.12, "PBE0-D3(BJ)": 7.22, "r²SCAN-D4": 7.43, "B2GP-PLYP-D3(BJ)": 7.85}, "agreement": "They agree on its sign, and span 0.73 eV (10% of ωB97M-V's).", "of_which_eV": {"spin–orbit": -0.01}}, "adiabatic_ionisation_energy": {"eV": {"ωB97M-V": 6.53, "PBE0-D3(BJ)": 6.74, "r²SCAN-D4": 7.23, "B2GP-PLYP-D3(BJ)": 7.38}, "agreement": "They agree on its sign, and span 0.85 eV (13% of ωB97M-V's).", "of_which_eV": {"zero-point": -0.03, "spin–orbit": 0.0}}, "the_ion's_relaxation_from_the_neutral's_structure_in_ωB97M-V_eV": -0.57, "the_orbital_that_is_emptied_in_ωB97M-V": {"percent_on": {"Co 3d": 49, "N 2p": 24, "O 2p": 19}, "rms_radius_Å": 1.6, "note": "One of the two states is a broken-symmetry singlet, which can make this orbital too local.", "without_that_electron_it_is_a": "doublet"}}, "attachment": {"adiabatic_electron_affinity": {"the_ion_is": "loosely held pieces", "eV": {"ωB97M-V": 0.5, "PBE0-D3(BJ)": 0.71, "r²SCAN-D4": 0.83, "B2GP-PLYP-D3(BJ)": 0.19}, "agreement": "They agree on its sign, and span 0.64 eV (128% of ωB97M-V's).", "of_which_eV": {"zero-point": 0.11, "spin–orbit": 0.0}}, "anion's_vertical_detachment_energy": {"the_ion_is": "loosely held pieces", "eV": {"ωB97M-V": 1.57, "PBE0-D3(BJ)": 1.68, "r²SCAN-D4": 1.9, "B2GP-PLYP-D3(BJ)": 1.2}, "agreement": "They agree on its sign, and span 0.70 eV (45% of ωB97M-V's).", "of_which_eV": {"spin–orbit": 0.0}}, "the_extra_electron's_orbital_in_the_relaxed_anion_in_ωB97M-V": {"percent_on": {"Co 3d": 82, "Co 4s": 8}, "rms_radius_Å": 1.1, "note": "One of the two states is a broken-symmetry singlet, which can make this orbital too local.", "without_that_electron_it_is_a": "singlet"}, "notes": ["At the neutral's structure, Co(CO)2(NO)(NMe3)⁻ isn't bound in these calculations, so no vertical affinity is given.", "Co(CO)2(NO)(NMe3)⁻ has 1 stretched or broken Co–N bond (3.06 Å). Without the long bond, its pieces are C2CoNO3 (Hirshfeld charge -0.97) and C3H9N (Hirshfeld charge -0.03).", "A spectrum is unlikely to show the adiabatic value, since that form is so unlike the neutral, and a barrier may lie between them.", "With its dipole of 5.0 D in ωB97M-V, the neutral may hold an electron very weakly at its own structure, farther out than these bases reach."]}, "breaking": {"a_threshold_is": "The least energy that an electron has to bring, for two parts at rest in their lowest forms. An ion can appear later than that, since no barrier or rate of breaking is calculated, and attachment happens only at the molecule's resonances, which aren't calculated either. A negative threshold means that the step gives out energy. To break a bond into neutrals or an ion pair, an electron usually has to excite the molecule first, which can take several eV more than the energy given. Only the breaks that are listed were calculated, and another, such as one within a ligand or the loss of H2 or HX, may need less.", "breaks": [{"parts": [{"species": "Co(CO)(NO)(NMe3)", "name": "carbonyl(nitrosyl)(trimethylamine)cobalt", "spins": {"Co(CO)(NO)(NMe3)": "singlet", "Co(CO)(NO)(NMe3)⁺": "doublet", "Co(CO)(NO)(NMe3)⁻": "doublet"}, "in_ωB97M-V_eV": {"adiabatic ionisation energy": 6.31, "adiabatic electron affinity": 0.42}}, {"species": "CO", "name": "carbon monoxide", "spins": {"CO": "singlet", "CO⁺": "doublet"}, "in_ωB97M-V_eV": {"adiabatic ionisation energy": 14.21}, "notes": ["No form of CO⁻ was found that holds its electron and lies less than 1 eV above CO, in ωB97X-D3(BJ) and without zero-point energy."]}], "thresholds": [{"bond dissociation energy at 0 K": "Co(CO)2(NO)(NMe3) → Co(CO)(NO)(NMe3) + CO", "eV": {"ωB97M-V": 1.06, "PBE0-D3(BJ)": 1.3, "r²SCAN-D4": 1.71, "B2GP-PLYP-D3(BJ)": 1.85}, "agreement": "They agree on its sign, and span 0.79 eV (75% of ωB97M-V's).", "of_which_eV": {"zero-point": -0.1, "spin–orbit": 0.0}}, {"dissociative ionisation": "e⁻ + Co(CO)2(NO)(NMe3) → Co(CO)(NO)(NMe3)⁺ + CO + 2 e⁻", "eV": {"ωB97M-V": 7.37, "PBE0-D3(BJ)": 7.72, "r²SCAN-D4": 8.49, "B2GP-PLYP-D3(BJ)": 8.07}, "agreement": "They agree on its sign, and span 1.12 eV (15% of ωB97M-V's).", "of_which_eV": {"zero-point": -0.11, "spin–orbit": 0.0}, "dissociation_energy_of_Co(CO)2(NO)(NMe3)⁺_into_these_in_ωB97M-V_eV": 0.84}, {"dissociative ionisation": "e⁻ + Co(CO)2(NO)(NMe3) → Co(CO)(NO)(NMe3) + CO⁺ + 2 e⁻", "eV": {"ωB97M-V": 15.27, "PBE0-D3(BJ)": 15.28, "r²SCAN-D4": 15.54, "B2GP-PLYP-D3(BJ)": 15.88}, "agreement": "They agree on its sign, and span 0.61 eV (4% of ωB97M-V's).", "of_which_eV": {"zero-point": -0.1, "spin–orbit": 0.0}, "dissociation_energy_of_Co(CO)2(NO)(NMe3)⁺_into_these_in_ωB97M-V_eV": 8.75}, {"dissociative attachment": "e⁻ + Co(CO)2(NO)(NMe3) → Co(CO)(NO)(NMe3)⁻ + CO", "eV": {"ωB97M-V": 0.64, "PBE0-D3(BJ)": 0.88, "r²SCAN-D4": 1.28, "B2GP-PLYP-D3(BJ)": 1.03}, "agreement": "They agree on its sign, and span 0.64 eV (100% of ωB97M-V's).", "of_which_eV": {"zero-point": -0.15, "spin–orbit": 0.0}, "dissociation_energy_of_Co(CO)2(NO)(NMe3)⁻_into_these_in_ωB97M-V_eV": 1.15}, {"ion pair": "e⁻ + Co(CO)2(NO)(NMe3) → Co(CO)(NO)(NMe3)⁻ + CO⁺ + e⁻", "eV": {"ωB97M-V": 14.86, "PBE0-D3(BJ)": 14.86, "r²SCAN-D4": 15.11, "B2GP-PLYP-D3(BJ)": 15.05}, "agreement": "They agree on its sign, and span 0.25 eV (2% of ωB97M-V's).", "of_which_eV": {"zero-point": -0.15, "spin–orbit": 0.0}}]}, {"parts": [{"species": "Co(CO)2(NMe3)", "name": "dicarbonyl(trimethylamine)cobalt", "spins": {"Co(CO)2(NMe3)": "doublet", "Co(CO)2(NMe3)⁺": "triplet", "Co(CO)2(NMe3)⁻": "singlet"}, "in_ωB97M-V_eV": {"adiabatic ionisation energy": 5.47, "adiabatic electron affinity": 0.17}}, {"species": "NO", "name": "nitric oxide", "spins": {"NO": "doublet", "NO⁺": "singlet", "NO⁻": "triplet"}, "in_ωB97M-V_eV": {"adiabatic ionisation energy": 9.35, "adiabatic electron affinity": 0.11}}], "thresholds": [{"bond dissociation energy at 0 K": "Co(CO)2(NO)(NMe3) → Co(CO)2(NMe3) + NO", "eV": {"ωB97M-V": 1.83, "PBE0-D3(BJ)": 2.02, "r²SCAN-D4": 2.6, "B2GP-PLYP-D3(BJ)": 2.21}, "agreement": "They agree on its sign, and span 0.77 eV (42% of ωB97M-V's).", "of_which_eV": {"zero-point": -0.09, "spin–orbit": -0.01}}, {"dissociative ionisation": "e⁻ + Co(CO)2(NO)(NMe3) → Co(CO)2(NMe3)⁺ + NO + 2 e⁻", "eV": {"ωB97M-V": 7.3, "PBE0-D3(BJ)": 7.72, "r²SCAN-D4": 8.77, "B2GP-PLYP-D3(BJ)": 7.37}, "agreement": "They agree on its sign, and span 1.47 eV (20% of ωB97M-V's).", "of_which_eV": {"zero-point": -0.1, "spin–orbit": -0.01}, "dissociation_energy_of_Co(CO)2(NO)(NMe3)⁺_into_these_in_ωB97M-V_eV": 0.78}, {"dissociative ionisation": "e⁻ + Co(CO)2(NO)(NMe3) → Co(CO)2(NMe3) + NO⁺ + 2 e⁻", "eV": {"ωB97M-V": 11.18, "PBE0-D3(BJ)": 11.59, "r²SCAN-D4": 12.18, "B2GP-PLYP-D3(BJ)": 11.54}, "agreement": "They agree on its sign, and span 1.00 eV (9% of ωB97M-V's).", "of_which_eV": {"zero-point": -0.06, "spin–orbit": 0.0}, "dissociation_energy_of_Co(CO)2(NO)(NMe3)⁺_into_these_in_ωB97M-V_eV": 4.65}, {"dissociative attachment": "e⁻ + Co(CO)2(NO)(NMe3) → Co(CO)2(NMe3)⁻ + NO", "eV": {"ωB97M-V": 1.66, "PBE0-D3(BJ)": 1.68, "r²SCAN-D4": 1.68, "B2GP-PLYP-D3(BJ)": -1.59}, "agreement": "They disagree on its sign, and span 3.27 eV (197% of ωB97M-V's).", "of_which_eV": {"zero-point": -0.11, "spin–orbit": 0.0}, "dissociation_energy_of_Co(CO)2(NO)(NMe3)⁻_into_these_in_ωB97M-V_eV": 2.16}, {"dissociative attachment": "e⁻ + Co(CO)2(NO)(NMe3) → Co(CO)2(NMe3) + NO⁻", "eV": {"ωB97M-V": 1.72, "PBE0-D3(BJ)": 1.82, "r²SCAN-D4": 2.3, "B2GP-PLYP-D3(BJ)": 2.15}, "agreement": "They agree on its sign, and span 0.58 eV (34% of ωB97M-V's).", "of_which_eV": {"zero-point": -0.13, "spin–orbit": 0.0}, "dissociation_energy_of_Co(CO)2(NO)(NMe3)⁻_into_these_in_ωB97M-V_eV": 2.22}, {"ion pair": "e⁻ + Co(CO)2(NO)(NMe3) → Co(CO)2(NMe3)⁺ + NO⁻ + e⁻", "eV": {"ωB97M-V": 7.19, "PBE0-D3(BJ)": 7.52, "r²SCAN-D4": 8.47, "B2GP-PLYP-D3(BJ)": 7.31}, "agreement": "They agree on its sign, and span 1.28 eV (18% of ωB97M-V's).", "of_which_eV": {"zero-point": -0.13, "spin–orbit": 0.0}}]}, {"parts": [{"species": "Co(CO)2(NO)", "name": "dicarbonyl(nitrosyl)cobalt", "spins": {"Co(CO)2(NO)": "singlet", "Co(CO)2(NO)⁺": "doublet", "Co(CO)2(NO)⁻": "doublet"}, "in_ωB97M-V_eV": {"adiabatic ionisation energy": 7.26, "adiabatic electron affinity": 1.56}}, {"species": "NMe3", "name": "trimethylamine", "spins": {"NMe3": "singlet", "NMe3⁺": "doublet"}, "in_ωB97M-V_eV": {"adiabatic ionisation energy": 7.72}, "notes": ["No form of NMe3⁻ was found that holds its electron and lies less than 1 eV above NMe3, in ωB97X-D3(BJ) and without zero-point energy."]}], "thresholds": [{"bond dissociation energy at 0 K": "Co(CO)2(NO)(NMe3) → Co(CO)2(NO) + NMe3", "eV": {"ωB97M-V": 1.09, "PBE0-D3(BJ)": 1.1, "r²SCAN-D4": 1.29, "B2GP-PLYP-D3(BJ)": 1.25}, "agreement": "They agree on its sign, and span 0.20 eV (18% of ωB97M-V's).", "of_which_eV": {"zero-point": -0.09, "spin–orbit": 0.0}}, {"dissociative ionisation": "e⁻ + Co(CO)2(NO)(NMe3) → Co(CO)2(NO)⁺ + NMe3 + 2 e⁻", "eV": {"ωB97M-V": 8.36, "PBE0-D3(BJ)": 8.67, "r²SCAN-D4": 9.39, "B2GP-PLYP-D3(BJ)": 8.55}, "agreement": "They agree on its sign, and span 1.03 eV (12% of ωB97M-V's).", "of_which_eV": {"zero-point": -0.1, "spin–orbit": 0.0}, "dissociation_energy_of_Co(CO)2(NO)(NMe3)⁺_into_these_in_ωB97M-V_eV": 1.83}, {"dissociative ionisation": "e⁻ + Co(CO)2(NO)(NMe3) → Co(CO)2(NO) + NMe3⁺ + 2 e⁻", "eV": {"ωB97M-V": 8.82, "PBE0-D3(BJ)": 8.66, "r²SCAN-D4": 8.75, "B2GP-PLYP-D3(BJ)": 8.96}, "agreement": "They agree on its sign, and span 0.30 eV (3% of ωB97M-V's).", "of_which_eV": {"zero-point": -0.13, "spin–orbit": 0.0}, "dissociation_energy_of_Co(CO)2(NO)(NMe3)⁺_into_these_in_ωB97M-V_eV": 2.29}, {"dissociative attachment": "e⁻ + Co(CO)2(NO)(NMe3) → Co(CO)2(NO)⁻ + NMe3", "eV": {"ωB97M-V": -0.46, "PBE0-D3(BJ)": -0.67, "r²SCAN-D4": -0.76, "B2GP-PLYP-D3(BJ)": -0.42}, "agreement": "They agree on its sign, and span 0.34 eV (74% of ωB97M-V's).", "of_which_eV": {"zero-point": -0.1, "spin–orbit": 0.0}, "dissociation_energy_of_Co(CO)2(NO)(NMe3)⁻_into_these_in_ωB97M-V_eV": 0.04}, {"ion pair": "e⁻ + Co(CO)2(NO)(NMe3) → Co(CO)2(NO)⁻ + NMe3⁺ + e⁻", "eV": {"ωB97M-V": 7.26, "PBE0-D3(BJ)": 6.9, "r²SCAN-D4": 6.71, "B2GP-PLYP-D3(BJ)": 7.28}, "agreement": "They agree on its sign, and span 0.57 eV (8% of ωB97M-V's).", "of_which_eV": {"zero-point": -0.14, "spin–orbit": 0.0}}]}], "notes": ["In ωB97M-V the lowest dissociative ionisation here is e⁻ + Co(CO)2(NO)(NMe3) → Co(CO)2(NMe3)⁺ + NO + 2 e⁻, at 7.30 eV. Another is lower in r²SCAN-D4.", "In ωB97M-V the lowest dissociative attachment here is e⁻ + Co(CO)2(NO)(NMe3) → Co(CO)2(NO)⁻ + NMe3, at -0.46 eV. Another is lower in B2GP-PLYP-D3(BJ)."]}, "structures": [{"species": "Co(CO)2(NO)(NMe3)", "spin": "singlet", "⟨S²⟩_in_ωB97M-V": 1.14, "in_ωB97X-D3(BJ)": {"parts": [{"part": "Co", "count": 1, "Hirshfeld_charge_e": 0.02, "Hirshfeld_spin": 1.3}, {"part": "CO", "count": 2, "distances_Å": {"Co–C": 1.834}, "Hirshfeld_charge_e": -0.02, "Hirshfeld_spin": -0.05}, {"part": "NO", "count": 1, "distances_Å": {"Co–N": 1.715}, "Hirshfeld_charge_e": -0.22, "Hirshfeld_spin": -1.22}, {"part": "NMe3", "count": 1, "distances_Å": {"Co–N": 2.134}, "Hirshfeld_charge_e": 0.24, "Hirshfeld_spin": 0.02}], "angles_degrees": {"C–Co–C": [103], "C–Co–N": [101, 119, 120], "N–Co–N": [110]}, "zero_point_energy_eV": 4.006, "atoms_Å": "Co 0.000 0.000 0.000; C -1.787 0.334 -0.245; O -2.886 0.571 -0.447; C 0.504 1.302 1.191; O 0.836 2.145 1.886; N 0.989 -0.330 -1.362; O 1.663 -0.545 -2.303; C 1.301 -2.030 1.672; N -0.079 -1.710 1.274; C -0.633 -2.825 0.489; C -0.901 -1.491 2.471; H 1.334 -2.949 2.288; H 1.721 -1.197 2.251; H 1.917 -2.175 0.774; H -1.661 -2.587 0.185; H -0.640 -3.761 1.079; H -0.029 -2.972 -0.416; H -0.923 -2.395 3.110; H -1.928 -1.241 2.175; H -0.492 -0.655 3.054"}}, {"species": "Co(CO)2(NO)(NMe3)⁺", "spin": "doublet", "⟨S²⟩_in_ωB97M-V": 1.51, "starts_relaxed": {"by the learned potential": 26, "by DFT": 3}, "in_ωB97X-D3(BJ)": {"parts": [{"part": "Co", "count": 1, "Hirshfeld_charge_e": 0.18, "Hirshfeld_spin": 1.75}, {"part": "CO", "count": 1, "distances_Å": {"Co–C": 1.936}, "Hirshfeld_charge_e": 0.15, "Hirshfeld_spin": 0.01}, {"part": "CO", "count": 1, "distances_Å": {"Co–C": 1.96}, "Hirshfeld_charge_e": 0.16, "Hirshfeld_spin": 0.01}, {"part": "NO", "count": 1, "distances_Å": {"Co–N": 1.809}, "Hirshfeld_charge_e": 0.12, "Hirshfeld_spin": -0.82}, {"part": "NMe3", "count": 1, "distances_Å": {"Co–N": 2.067}, "Hirshfeld_charge_e": 0.38, "Hirshfeld_spin": 0.06}], "angles_degrees": {"C–Co–C": [98], "C–Co–N": [101, 104, 109], "N–Co–N": [134]}, "zero_point_energy_eV": 3.976, "atoms_Å": "Co 0.000 0.000 0.000; C -1.764 0.658 -0.449; O -2.786 1.052 -0.710; C 0.650 1.573 0.972; O 0.987 2.458 1.579; N 1.047 0.030 -1.475; O 1.381 0.401 -2.498; C 0.953 -1.865 1.985; N -0.359 -1.403 1.474; C -1.061 -2.537 0.826; C -1.175 -0.893 2.596; H 0.822 -2.672 2.725; H 1.480 -1.029 2.466; H 1.565 -2.245 1.154; H -2.043 -2.208 0.459; H -1.212 -3.362 1.542; H -0.466 -2.913 -0.020; H -1.342 -1.685 3.346; H -2.150 -0.549 2.223; H -0.660 -0.053 3.080"}}, {"species": "Co(CO)2(NO)(NMe3)⁻", "spin": "doublet", "⟨S²⟩_in_ωB97M-V": 1.41, "starts_relaxed": {"by the learned potential": 26, "by DFT": 3}, "in_ωB97X-D3(BJ)": {"parts": [{"part": "Co", "count": 1, "Hirshfeld_charge_e": -0.1, "Hirshfeld_spin": -0.82}, {"part": "CO", "count": 2, "distances_Å": {"Co–C": 1.76}, "Hirshfeld_charge_e": -0.25, "Hirshfeld_spin": 0.23}, {"part": "NO", "count": 1, "distances_Å": {"Co–N": 1.721}, "Hirshfeld_charge_e": -0.37, "Hirshfeld_spin": 1.32}, {"part": "NMe3", "count": 1, "distances_Å": {"Co–N": 3.06}, "Hirshfeld_charge_e": -0.03, "Hirshfeld_spin": 0.04}], "angles_degrees": {"C–Co–C": [101], "C–Co–N": [94, 95, 129, 130], "N–Co–N": [82]}, "zero_point_energy_eV": 3.901, "atoms_Å": "Co 0.000 0.000 0.000; C -1.750 0.185 0.027; O -2.910 0.301 0.086; C 0.467 1.007 1.365; O 0.750 1.655 2.293; N 0.991 -0.931 -1.054; O 1.685 -1.617 -1.758; C 1.395 -2.785 1.898; N -0.007 -2.597 1.617; C -0.536 -3.556 0.680; C -0.817 -2.431 2.796; H 1.607 -3.743 2.435; H 1.763 -1.951 2.517; H 1.962 -2.776 0.955; H -1.569 -3.282 0.414; H -0.541 -4.600 1.079; H 0.062 -3.535 -0.244; H -0.856 -3.347 3.437; H -1.847 -2.170 2.505; H -0.423 -1.601 3.403"}}], "notes_on_the_results": {"doubts": ["ωB97M-V lies 0.37 eV outside the other functionals' range for e⁻ + Co(CO)2(NO)(NMe3) → Co(CO)2(NMe3) + NO⁺ + 2 e⁻ (and over 0.3 eV for 1 more threshold), so the main value is unsure. In smaller compounds of transition metals where it did so, CCSD(T) usually lay towards the others.", "The double hybrid lies 3.25 eV outside the other functionals' range for e⁻ + Co(CO)2(NO)(NMe3) → Co(CO)2(NMe3)⁻ + NO. Either side may be wrong, as where one determinant describes a species badly.", "In ωB97M-V, Co(CO)2(NO)(NMe3) is a mixture of spins (⟨S²⟩ is 1.14, against 0.00 for a pure singlet), and no energy is corrected for that.", "In ωB97M-V, Co(CO)2(NO)(NMe3)⁺ is a mixture of spins (⟨S²⟩ is 1.51, against 0.75 for a pure doublet), and no energy is corrected for that.", "In ωB97M-V, Co(CO)2(NO)(NMe3)⁻ is a mixture of spins (⟨S²⟩ is 1.41, against 0.75 for a pure doublet), and no energy is corrected for that.", "In ωB97M-V, Co(CO)(NO)(NMe3) is a mixture of spins (⟨S²⟩ is 1.35, against 0.00 for a pure singlet), and no energy is corrected for that.", "In ωB97M-V, Co(CO)(NO)(NMe3)⁺ is a mixture of spins (⟨S²⟩ is 1.62, against 0.75 for a pure doublet), and no energy is corrected for that.", "In ωB97M-V, Co(CO)(NO)(NMe3)⁻ is a mixture of spins (⟨S²⟩ is 1.98, against 0.75 for a pure doublet), and no energy is corrected for that.", "In the reference determinant of B2GP-PLYP-D3(BJ), Co(CO)2(NMe3) is a mixture of spins (⟨S²⟩ is 1.64, against 0.75 for a pure doublet), which makes B2GP-PLYP-D3(BJ) less sure.", "In ωB97M-V, Co(CO)2(NO) is a mixture of spins (⟨S²⟩ is 1.17, against 0.00 for a pure singlet), and no energy is corrected for that.", "In ωB97M-V, Co(CO)2(NO)⁺ is a mixture of spins (⟨S²⟩ is 1.47, against 0.75 for a pure doublet), and no energy is corrected for that.", "In ωB97M-V, Co(CO)2(NO)⁻ is a mixture of spins (⟨S²⟩ is 1.39, against 0.75 for a pure doublet), and no energy is corrected for that.", "In ωB97M-V, Co(CO)2(NO)(NMe3)⁺ at the neutral's structure is a mixture of spins (⟨S²⟩ is 1.45, against 0.75 for a pure doublet), and no energy is corrected for that.", "In B2GP-PLYP-D3(BJ), Co(CO)2(NO)(NMe3)⁺ at the neutral's structure slid away from the electronic state that it started in.", "In ωB97M-V, Co(CO)2(NO)(NMe3) at the anion's structure is a mixture of spins (⟨S²⟩ is 1.40, against 0.00 for a pure singlet), and no energy is corrected for that."]}, "run_times": ["ωB97X-D3(BJ) relaxations of a neutral species, with its vibrations, and its single points in four functionals and with spin–orbit coupling, and its ions at that structure, its Hartree–Fock orbitals and its dipole in small fields, in PySCF (20 atoms): 1,967 s on 16 vCPUs (AMD EPYC).", "search over the ions' shapes, conformers and spins, with the learned potential OrbMol-v2, 5 runs (7 to 20 atoms): 20 to 117 s each on 4 vCPUs (AMD EPYC).", "ωB97X-D3(BJ) relaxations of a cation, with its vibrations, and its single points in four functionals and with spin–orbit coupling, in PySCF (20 atoms): 3,481 s on 16 vCPUs (AMD EPYC).", "ωB97X-D3(BJ) relaxations of an anion, with its vibrations, and its single points in four functionals and with spin–orbit coupling, in PySCF (20 atoms): 5,026 s on 16 vCPUs (Intel Xeon).", "ωB97X-D3(BJ) relaxations of a neutral species, with its vibrations, and its single points in four functionals and with spin–orbit coupling, and its ions at that structure, its Hartree–Fock orbitals and its dipole in small fields, in PySCF, 3 runs (7 to 18 atoms): 1,044 to 3,350 s each on 8 vCPUs (AMD EPYC, Intel Xeon).", "ωB97X-D3(BJ) relaxations of a cation, with its vibrations, and its single points in four functionals and with spin–orbit coupling, in PySCF, 3 runs (7 to 18 atoms): 1,093 to 2,992 s each on 8 vCPUs (AMD EPYC, Intel Xeon).", "ωB97X-D3(BJ) relaxations of an anion, with its vibrations, and its single points in four functionals and with spin–orbit coupling, in PySCF, 3 runs (7 to 18 atoms): 1,281 to 3,687 s each on 8 vCPUs (AMD EPYC, Intel Xeon).", "ωB97X-D3(BJ) relaxations of a neutral species, with its vibrations, and its single points in four functionals and with spin–orbit coupling, and its ions at that structure, its Hartree–Fock orbitals and its dipole in small fields, in PySCF, 3 runs (2 to 13 atoms): 21 to 304 s each on 4 vCPUs (AMD EPYC).", "ωB97X-D3(BJ) relaxations of a cation, with its vibrations, and its single points in four functionals and with spin–orbit coupling, in PySCF, 3 runs (2 to 13 atoms): 20 to 242 s each on 4 vCPUs (AMD EPYC).", "ωB97X-D3(BJ) relaxations of an anion, in PySCF, 2 runs (2 to 13 atoms): 14 to 129 s each on 4 vCPUs (AMD EPYC).", "search over shapes, conformers and spins, with the learned potential OrbMol-v2 (18 atoms): 54 s on 4 vCPUs (AMD EPYC).", "ωB97X-D3(BJ) relaxations of an anion, with its vibrations, and its single points in four functionals and with spin–orbit coupling, in PySCF (2 atoms): 55 s on 4 vCPUs (AMD EPYC).", "a repeat of two charges' ωB97M-V single points, for the orbital between them, in PySCF, 2 runs (20 atoms): 511 to 575 s each on 16 vCPUs (AMD EPYC)."]}